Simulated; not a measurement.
{"formula": "BaCaAl4O8", "space_group": "P-31m", "property": "Seebeck coefficient against doping and temperature", "of": {"carriers": "holes"}, "method": {"name": "Boltzmann equation at a constant relaxation time, on HSE06's bands with spin–orbit coupling, as our own script fitted them to its levels and r²SCAN's", "program": "The DFT code and BoltzTraP2 26.3.1", "known_error": "In our only tests with gaps over 1 eV in r²SCAN, on three oxides and TiCoSb, whose gaps reach 2.2 eV, it fell short of all 14 measured coefficients, typically by a third."}, "notes": ["BoltzTraP2 interpolated the bands from 53 k-points that symmetry leaves distinct, and misses further points near the edges by about 1 meV.", "Each mass is that of one parabolic band with as many holes and the same conductivity or Seebeck coefficient.", "The values without an axis are for grains of all orientations side by side.", "While one sign of carrier conducts, the coefficient depends on how the relaxation time changes with energy, and not on its length. The second set of values has scattering in proportion to the density of states, which in doped crystals missed measurements by more, nearly always falling short, and sometimes had the wrong sign.", "Doping only moves the Fermi level in the static crystal's bands, which is crude at 10²¹ per cm³. Phonon drag and polarons are left out, and whether the crystal can be so doped or so heated isn't calculated.", "The remaining notes are on the crystal's structure and ground state.", "The gap in r²SCAN is typically 20 to 30% too narrow, by our tests."], "caution": "Some of these results are doubtful; see the notes after them.", "values": {"net_doping_per_cm3": [1e+18, 1e+19, 1e+20, 1e+21], "seebeck_coefficient_microvolt_per_K": {"300 K": [702, 505, 314, 154], "600 K": [805, 607, 409, 217], "900 K": [842, 644, 446, 249]}, "seebeck_coefficient_with_scattering_by_density_of_states_microvolt_per_K": {"300 K": [584, 387, 202, 80], "600 K": [726, 528, 333, 160], "900 K": [794, 596, 398, 210]}, "seebeck_coefficient_by_axis_microvolt_per_K": {"a": {"300 K": [708, 510, 320, 162], "600 K": [811, 612, 415, 222], "900 K": [840, 642, 444, 245]}, "c": {"300 K": [679, 481, 287, 113], "600 K": [768, 570, 372, 182], "900 K": [856, 658, 461, 275]}}, "conductivity_over_relaxation_time_1e18_per_ohm_m_s": {"300 K": [0.0061, 0.061, 0.6, 5.3], "600 K": [0.0047, 0.047, 0.47, 4.4], "900 K": [0.0038, 0.038, 0.38, 3.6]}, "conductivity_over_relaxation_time_by_axis_1e18_per_ohm_m_s": {"a": {"300 K": [0.0075, 0.075, 0.73, 6.7], "600 K": [0.0061, 0.061, 0.61, 5.8], "900 K": [0.005, 0.05, 0.5, 4.8]}, "c": {"300 K": [0.0034, 0.033, 0.32, 2.5], "600 K": [0.0019, 0.019, 0.19, 1.6], "900 K": [0.0014, 0.014, 0.14, 1.3]}}, "fermi_level_below_the_valence_band_top_eV": {"300 K": [-0.14, -0.08, -0.02, 0.06], "600 K": [-0.35, -0.23, -0.11, 0.02], "900 K": [-0.59, -0.41, -0.23, -0.04]}, "conductivity_mass_in_electron_masses": {"300 K": [4.6, 4.6, 4.7, 5.3], "600 K": [6.0, 6.0, 6.0, 6.4], "900 K": [7.4, 7.4, 7.5, 7.8]}, "seebeck_mass_in_electron_masses": {"300 K": [5.0, 5.1, 5.3, 6.4], "600 K": [5.6, 5.6, 5.6, 5.6], "900 K": [5.0, 5.0, 5.0, 4.8]}, "highest_power_factor_over_relaxation_time_1e10_W_per_m_K2_s": {"300 K": 13, "600 K": 21, "900 K": 22}, "doping_at_that_power_factor_per_cm3": {"300 K": 1e+21, "600 K": 1e+21, "900 K": 1e+21}, "seebeck_coefficient_at_that_power_factor_microvolt_per_K": {"300 K": 154, "600 K": 217, "900 K": 249}, "gap_of_these_bands_eV": 6.29}, "structure": {"cell": {"a": 5.226, "c": 7.551}, "sites": [["Ba", "1a", 0, 0, 0], ["Ca", "1b", 0, 0, 0.5], ["Al", "4h", "1/3", "2/3", 0.232], ["O", "2c", "1/3", "2/3", 0], ["O", "6k", 0.354, 0, 0.2995]], "relaxed_in": "r²SCAN", "starting_structure": "a calculated one from the Open Quantum Materials Database"}, "ground_state": {"method": "r²SCAN", "program": "dft", "energy_above_hull_meV_per_atom": 0, "magnetic_order": "none"}, "notes_on_the_results": {"notes": ["The bands are r²SCAN's, corrected by a fit to HSE06's own levels at 55 k-points. Near the edges the fit misses a point that is left out of it by about 1 meV, on average.", "The bands have a gap of 6.29 eV, against a gap of 5.34 eV in r²SCAN with spin–orbit coupling.", "Within 0.3 eV of their top, the valence bands have maxima at Γ (one valley) and at Γ (one valley, 0.05 eV lower).", "The highest power factor is sought among the dopings of 10¹⁷ to 10²¹ per cm³ that give the coefficient the carriers' own sign, and leave the Fermi level within 0.5 eV of the gap. At 300, 600 and 900 K it is still rising at one of those limits."]}, "run_times": {"this_property": ["r²SCAN+SOC single point with band energies, 4 runs (14 atoms, 48 k-points): from 7 s (bands at 6 k-points) to 19 s (bands at 39 k-points) on 16 vCPUs (Intel Xeon), summing to 51 s.", "Gaussian-process model of a hybrid's correction to the bands, 3 runs: 1 to 2 s each on 4 vCPUs (AMD EPYC), summing to 4 s.", "HSE06+SOC single point with band energies, 2 runs (14 atoms, 24 k-points, light settings): 2.6 min (bands at 20 k-points) and 3.5 min (bands at 27 k-points) on 16 vCPUs (Intel Xeon).", "BoltzTraP2, band interpolation and Boltzmann transport (14 atoms, 8 bands, 53 irreducible k-points): 4 s on 4 vCPUs (AMD EPYC).", "BoltzTraP2, band interpolation and search for valleys (14 atoms, 8 bands, 53 irreducible k-points): 2 s on 4 vCPUs (AMD EPYC).", "Together these used 1.9 vCPU-hours."]}}